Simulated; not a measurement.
{"formula": "Sr2ZnSbP", "space_group": "P2_1/m", "property": "band gap", "method": {"name": "HSE06, without phonons or spin–orbit coupling, but for the values that name the coupling", "program": "dft"}, "notes": ["HSE06's band edges were sought on its k-mesh, at points where the ground state's bands lie at or near their edges, and where its own levels pointed to a narrower gap. So a place that symmetry doesn't fix is usually taken from those bands, and is only rough.", "The change that spin–orbit coupling makes to the gap is from HSE06 made self-consistent with it.", "Coordinates of k are in the reciprocal axes of the conventional cell."], "structure": {"cell": {"a": 7.528, "b": 4.423, "c": 9.309, "beta": 106.76}, "sites": [["Sr", "2e", 0.1894, 0.25, 0.3951], ["Sr", "2e", 0.2263, 0.25, 0.9698], ["Zn", "2e", 0.5143, 0.25, 0.7379], ["Sb", "2e", 0.6901, 0.25, 0.3018], ["P", "2e", 0.8259, 0.25, 0.8234]], "relaxed_in": "r²SCAN+rVV10", "starting_structure": "a calculated one from the Alexandria database"}, "values": {"band_gap_eV": 0.99, "gap_type": "indirect", "valence_top_at": "Γ", "conduction_bottom_at": "near k = (0.31, 0.47, −0.17)", "least_direct_gap_eV": 1.23, "least_direct_gap_at": "Γ", "band_gap_with_spin_orbit_eV": 0.96, "least_direct_gap_with_spin_orbit_eV": 1.2}, "ground_state": {"method": "r²SCAN+rVV10", "program": "dft", "energy_above_hull_meV_per_atom": 9, "band_gap_eV": 0.67, "band_gap_with_spin_orbit_eV": 0.64, "magnetic_order": "none"}, "notes_on_the_results": {"on_the_method": {"known_error": "In our tests on 27 semiconductors to which it gave under 1 eV, HSE06 missed the measured gap by 0.2 eV on average."}}, "run_times": {"this_property": ["HSE06 single point with band energies, 2 runs (10 atoms): 13 s (12 k-points, bands at 1 k-point) and 24 s (48 k-points, bands at 4 k-points) on 16 vCPUs (AMD EPYC).", "HSE06+SOC single point with band energies (10 atoms, 12 k-points, bands at 1 k-point): 65 s on 16 vCPUs (AMD EPYC).", "Together these used 27 vCPU-minutes."]}}